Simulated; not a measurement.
{"capacitor": "A film of wurtzite Zn₀.₆₇Mg₀.₃₃O (0001), 8 cation planes thick, at the polar bulk's lattice, between Ir(111) electrodes", "model": "It's a periodic stack at 0 K, which starts as one domain with abrupt, coherent interfaces, though the search may move their outermost anions. One slab of the electrode joins the film's top to the next image's bottom, which shorts the capacitor. The cell's area is 27.2 Å², each plane has 3 of the film's cations, and the electrodes are strained onto it. The alloy is one ordered arrangement, with the same composition in every layer, and its rarer cations in zigzag chains of neighbours across the film, so its gap can differ from a random alloy's. Unless a change is named, the film starts stoichiometric, in whole bilayers. Polarisation is counted from the flat, layered form's, so it points to the metal-polar face.", "method": "Plane-wave PAW DFT in VASP 6.6.1 at 520 eV, with 6 irreducible k-points, Gaussian smearing of 0.15 eV and no spin. For each face the learned potential PET-MAD proposed structures, from a basin-hopping search of the registry and the outermost atoms' places, at one orientation of the electrode. Where it found several low ones, they were ranked by three DFT steps each, in a film of 6 cation planes whose middle was held as in the bulk. The whole stack's atoms and its third cell vector were then relaxed in r²SCAN+rVV10, with PET-MAD proposing the steps. Every other method is a single point on that structure. A barrier is the distance from the Fermi level to the film's band edge, extrapolated to its outermost cations along the straight line of the electrostatic potential at its middle's atoms, whose slope is the field. In a polar (001) fluorite that line is fitted with a tail from each face, which falls to 31% a plane, so its field is the one that the middle would have without the faces' distortions. r²SCAN+rVV10's edges are those of a crystal that repeats the film's middle, on a Γ-centred mesh and without spin–orbit coupling. Each other method's edges are those, moved by its difference from r²SCAN+rVV10 in the bulk. r²SCAN+rVV10, PBEsol, LDA and RPBE, whose gaps are too small, are each self-consistent in the whole stack. The values with HSE06's edges keep r²SCAN+rVV10's potential and Fermi level in the stack. The polarisation is the Berry phase of the crystal that repeats the middle, and the displacement field adds the electrons' response to the film's field, by PBEsol's optical permittivity. A layer's offset is null where it lacks a fifth or more of the bulk's anions. A contact is a pair within 1.2 times the sum of its covalent radii, and isn't a bond where anions lie between two metals.", "known_errors": "These ideal interfaces miss our marks against measured ones, which are rough, oxidised and full of defects. Our 52 barriers with HSE06's edges are a mean of 0.6 eV (28%) off, counting three that we couldn't calculate as wholly wrong, and their changes between electrodes 0.47 eV (94%), with 71% of signs right. In GaN the Fermi level always came out too near the valence band, by up to 1.2 eV. In our own tests, HSE06 in the whole stack differed from its edges alone by a mean of 0.15 eV, and by up to 0.7 (25%). An electrode twice as thick moved two stacks' barriers by up to 0.07 eV (3%), and Quantum ESPRESSO matched VASP's PBEsol barriers to a mean of 0.01 eV (under 1%). The barriers' changes on switching also miss our mark. Eight are a mean of 0.7 eV (130%) from measured ones, which is worse than guessing no change. SrRuO₃'s screening length on BaTiO₃ is 2.1 and 3.4 times two measured ones. An electrode twice as thick moved two stacks' changes by 0.05 eV (14 and 10%). Faces of nearly the same energy can have very different barriers, and the search can miss a lower one. Between HfO₂, Hf₀.₅Zr₀.₅O₂ and ZrO₂ on one electrode, beyond the usual shift between those films, 30% of the barriers differed by over 0.25 eV (14% of their mean), and the worst by 2.5 eV, which can reverse the change on switching. So such a difference may come from the face that was found, and not from the film or electrode.", "numerical_checks": "The relaxation took 7 DFT points, and left a largest force of 0.029 eV/Å. A single point with spin ended with no moment over 0.05 µB. A finer k-mesh moves PBEsol's barriers by up to 0.005 eV (0.3% of its gap), and the voltage across the film from 0.865 to 0.874 V (by 1%).", "doubts": ["Some of these results are doubtful; see the notes after them."], "the_film's_bulk": {"lattice": "stress-free", "atoms_in_its_cell": 12, "that_cell's_r²SCAN+rVV10_edges_A": [5.607, 5.609, 5.167], "angles_deg": [90.0, 90.0, 120.0], "gaps_eV": {"r²SCAN+rVV10": 2.15, "PBEsol": 1.62, "LDA": 1.66, "RPBE": 1.83, "HSE06": 3.45}, "the_polar_phase's_r²SCAN+rVV10_polarisation_across_the_film_uC_per_cm2": 82.8, "its_PBEsol_optical_permittivity": 4.1}, "the_electrodes": {"crystal": "fcc Ir", "face": "Ir(111)", "r²SCAN+rVV10_bulk_a_b_c_A": [3.847, 3.847, 3.847], "principal_strains_to_fit_the_film_percent": [3.1, 3.1], "atomic_planes": 5, "atoms_in_its_first_plane": {"Ir": 4}}, "on_switching": {"about": "The downward state is the upward one inverted. Each polarity has its own lowest interfaces, so these include any change in their bonding or registry, which a real electrode may not follow. The effective screening length is ε₀ times the barrier's change over the displacement field's, and is negative where that bonding outweighs the imperfect screening.", "either_electrode": {"electron_barrier_with_the_polarisation_pointing_away_less_towards_it_eV": {"r²SCAN+rVV10": -0.92, "PBEsol": -0.87, "LDA": -0.85, "RPBE": -0.89, "the_methods_agree_in_sign": "yes", "PBEsol_on_a_finer_k-mesh": -0.87}, "r²SCAN+rVV10_effective_screening_length_A": -0.047}}, "polarised_upwards": {"outcome": "It stays polar, with 103% of the bulk's polarisation across its middle.", "between_the_outermost_cation_planes_A": 18.2, "barriers_at_the_bottom_and_top_eV": {"HSE06's edges on r²SCAN+rVV10's line-up": {"for_electrons": [0.46, 1.38], "for_holes": [2.99, 2.06]}, "r²SCAN+rVV10": {"for_electrons": [0.07, 0.99], "for_holes": [2.07, 1.15]}, "PBEsol": {"for_electrons": [-0.24, 0.63], "for_holes": [1.85, 0.98]}, "LDA": {"for_electrons": [-0.22, 0.63], "for_holes": [1.87, 1.02]}, "RPBE": {"for_electrons": [-0.08, 0.81], "for_holes": [1.9, 1.02]}, "PBEsol_on_a_finer_k-mesh": {"for_electrons": [-0.24, 0.63], "for_holes": [1.85, 0.98]}}, "upward_field_in_the_film_MV_per_cm": {"r²SCAN+rVV10": 5.1, "PBEsol": 4.8, "LDA": 4.7, "RPBE": 4.9}, "r²SCAN+rVV10_in_the_middle": {"upward_polarisation_of_its_structure_at_no_field_uC_per_cm2": 85.0, "upward_displacement_field_uC_per_cm2": 86.8, "strain_across_the_film_percent": 0.2}, "r²SCAN+rVV10_cation_planes_from_the_bottom": {"height_A": [0.0, 2.59, 5.18, 7.77, 10.36, 12.95, 15.54, 18.2], "cations'_offset_above_their_layer's_anions_A": [0.58, 0.62, 0.62, 0.63, 0.62, 0.62, 0.63, 0.7], "that_offset_in_the_bulk_A": [0.61, 0.61, 0.61, 0.61, 0.61, 0.61, 0.61, 0.61], "states_at_the_Fermi_level_per_eV_and_cation": [0.046, 0.0022, 0.00035, 7.5e-05, 5.9e-05, 0.00066, 0.0095, 0.049], "cations'_mean_Bader_charge_e": [1.4, 1.41, 1.41, 1.41, 1.41, 1.41, 1.4, 1.28]}, "r²SCAN+rVV10_interfaces": {"bottom": {"outermost_cations_to_the_electrode's_first_plane_A": 2.7, "that_plane's_buckling_A": 0.14, "outermost_non-metals'_heights_beyond_those_cations_A": {"O": [0.57, 0.58, 0.58]}, "contacts_from_the_film_to_the_electrode": [{"pair": "O–Ir", "per_nm2": 11.0, "shortest_and_mean_A": [2.18, 2.19]}, {"pair": "Zn–Ir", "per_nm2": 3.7, "shortest_and_mean_A": [2.63, 2.63]}, {"pair": "Mg–Ir", "per_nm2": 11.0, "shortest_and_mean_A": [3.16, 3.16]}], "Bader_charge_of_the_electrode's_nearer_half_e_per_nm2": 2.15, "outermost_non-metals'_mean_Bader_charges_e": {"O": -1.25}, "search": "PET-MAD relaxed 192 structures, and DFT tried 3. In J/m² over the chosen one they had 0.00, 0.04, 0.10 in r²SCAN+rVV10, roughly, and 0.00, 0.05, 0.14 on PET-MAD."}, "top": {"outermost_cations_to_the_electrode's_first_plane_A": 2.43, "that_plane's_buckling_A": 0.08, "outermost_non-metals'_heights_beyond_those_cations_A": {"O": [-0.71, -0.69, -0.69]}, "contacts_from_the_film_to_the_electrode": [{"pair": "Mg–Ir", "per_nm2": 3.7, "shortest_and_mean_A": [2.7, 2.7]}, {"pair": "Zn–Ir", "per_nm2": 22.0, "shortest_and_mean_A": [2.79, 2.82]}], "Bader_charge_of_the_electrode's_nearer_half_e_per_nm2": -2.58, "outermost_non-metals'_mean_Bader_charges_e": {"O": -1.39}, "search": "PET-MAD relaxed 192 structures, and DFT tried 4. In J/m² over the chosen one they had 0.00, 0.01, 0.01, 0.02 in r²SCAN+rVV10, roughly, and 0.00, 0.00, 0.03, 0.05 on PET-MAD."}}, "r²SCAN+rVV10_structure": {"formula": "O24Mg8Zn16Ir20", "cell_A": [[5.607, 0.0, 0.0], [-2.804, 4.858, 0.0], [0.536, 0.814, 31.959]], "atoms_x_y_z_A": "Ir 0.05 1.61 -4.82; Ir 1.39 4.13 -4.82; Ir -1.46 4.02 -4.82; Ir 2.80 1.63 -4.80; Ir -0.01 3.26 -2.80; Ir 1.46 0.70 -2.66; Ir 2.66 3.25 -2.66; Ir 4.27 0.94 -2.66; O 4.60 1.54 -0.58; O 1.99 3.25 -0.58; O 1.81 0.13 -0.57; Zn 0.00 3.26 -0.17; Mg -0.01 0.02 0.06; Zn 2.80 1.64 0.11; O 0.01 3.26 1.83; O 0.02 0.01 2.01; O 2.81 1.62 2.06; Zn -0.90 1.66 2.58; Zn 1.85 3.25 2.58; Mg -0.91 4.83 2.61; O -0.92 1.64 4.55; O 1.86 3.26 4.55; O -0.94 4.85 4.56; Zn 2.80 1.63 5.16; Mg 5.60 0.01 5.17; Zn 0.00 3.25 5.21; O 0.01 0.02 7.13; O 2.80 1.63 7.13; O 0.00 3.26 7.17; Zn -0.93 1.63 7.77; Mg 1.87 0.02 7.77; Zn 1.88 3.26 7.77; O 1.85 0.01 9.72; O 4.67 1.62 9.74; O 1.87 3.26 9.74; Zn -0.01 3.25 10.35; Zn 2.80 1.62 10.36; Mg 0.00 0.01 10.37; O -0.01 3.25 12.32; O 2.79 1.60 12.32; O -2.79 4.86 12.33; Zn 4.67 1.62 12.93; Zn 1.86 3.23 12.93; Mg -0.93 4.85 12.99; O 4.64 1.61 14.89; O 1.84 3.23 14.89; O -0.98 4.85 14.96; Mg 2.74 4.85 15.53; Zn -0.02 3.20 15.55; Zn 2.79 1.64 15.55; O 2.75 4.84 17.49; O 0.01 3.19 17.51; O 2.81 1.64 17.51; Mg -0.95 4.84 17.99; Zn 4.67 1.60 18.30; Zn 1.87 3.23 18.31; Ir 0.52 2.44 20.61; Ir 4.72 0.01 20.61; Ir 3.33 2.46 20.61; Ir 1.93 0.01 20.69; Ir -0.89 1.62 22.76; Ir 1.91 1.65 22.77; Ir -2.29 4.05 22.78; Ir 0.53 4.05 22.78; Ir 3.32 0.82 24.95; Ir -0.88 3.25 24.95; Ir 0.51 0.82 24.95; Ir 1.93 3.25 24.96"}}, "notes_on_the_results": {"doubts": ["In this stack, in r²SCAN+rVV10 a band edge at a face is within 0.3 eV of the Fermi level or past it, so carriers may spill into the film and screen it more than they would with the true gap."]}, "run_times": ["r²SCAN+rVV10 relaxation of the film's bulk crystal in VASP (12 atoms): 1,563 s on 32 vCPUs (AMD EPYC).", "r²SCAN+rVV10, PBEsol, LDA, RPBE, TASK band edges of the film's bulk crystal in VASP (12 atoms): 233 s on 32 vCPUs (AMD EPYC).", "HSE06 band edges of the film's bulk crystal in VASP (12 atoms): 1,247 s on 32 vCPUs (AMD EPYC).", "r²SCAN+rVV10 Berry phases and PBEsol optical permittivity of the film's bulk crystal in VASP (12 atoms): 594 s on 32 vCPUs (AMD EPYC).", "r²SCAN+rVV10 relaxation of an electrode's bulk crystal in VASP (4 atoms): 359 s on 16 vCPUs (AMD EPYC).", "search for an interface's structure with the learned potential PET-MAD, 2 runs (44 atoms): 162 to 301 s each on 32 vCPUs (AMD EPYC, Intel Xeon).", "first relaxation of a capacitor with the learned potential PET-MAD, 7 runs (56 to 68 atoms): 13 to 16 s each on 8 vCPUs (AMD EPYC).", "r²SCAN+rVV10 relaxation of a capacitor in VASP, with steps from PET-MAD, 7 runs (56 to 68 atoms): 1,277 to 2,534 s each on 32 vCPUs (AMD EPYC, Intel Xeon).", "r²SCAN+rVV10 single point of a capacitor in VASP, with Bader charges by critic2 (68 atoms): 658 s on 32 vCPUs (AMD EPYC).", "PBEsol, LDA, RPBE single points of a capacitor in VASP (68 atoms): 924 s on 32 vCPUs (AMD EPYC).", "PBEsol single point of a capacitor in VASP (68 atoms): 670 s on 32 vCPUs (AMD EPYC).", "r²SCAN+rVV10 single point of a capacitor with spin in VASP (68 atoms): 1,745 s on 32 vCPUs (AMD EPYC).", "r²SCAN+rVV10 band edges and Berry phase of a crystal that repeats the film's middle in VASP (12 atoms): 77 s on 32 vCPUs (AMD EPYC)."]}